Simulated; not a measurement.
{"formula": "BaAg2SnTe3S", "space_group": "P1", "property": "dielectric response", "method": {"name": "r²SCAN perturbation theory for the field, and r²SCAN+rVV10 finite displacements for the vibrations, at 0 K", "program": "dft", "known_error": "In our tests against measurements, in r²SCAN, electronic permittivities over 5, in transition metals' compounds, were typically 16% too high (12 crystals), and static ones under 20 in those compounds were 13% off (10, mostly measured at room temperature)."}, "notes": ["In our tests on crystals that have gaps under 1.5 eV and no Pb or Bi, the electronic permittivity was up to 40% off.", "The indices and the reflectance, at normal incidence, hold well below the gap and above the vibrations, and the polarisability is by Clausius and Mossotti's relation. A single permittivity is a mean over directions, and the single index and the reflectance follow from the mean electronic permittivity. The principal indices are listed lowest first, and the birefringence is their spread.", "Tensors have x along a and y in the plane of a and b, and a Born tensor is that of the atom at its site's listed position, with a row for each direction of the field. An element's sites are numbered in the structure's order.", "The listed frequencies are harmonic, at Γ and transverse, with each degenerate set given once. Stability away from Γ wasn't calculated.", "The static permittivity is for a cell that keeps its shape, so it leaves out any part from a piezoelectric strain.", "The values leave out spin–orbit coupling.", "The remaining notes are on the crystal's structure and ground state.", "r²SCAN+rVV10 puts Cu's and Ag's filled d levels too high, so such a compound's gap is typically 0.6 to 1.1 eV too narrow, and can close."], "caution": "Some of these results are doubtful; see the notes after them.", "structure": {"cell": {"a": 6.912, "b": 6.779, "c": 6.979, "alpha": 109.98, "beta": 116.33, "gamma": 101.41}, "sites": [["Ag", "1a", 0, 0, 0], ["Ag", "1a", 0.3973, 0.4236, 0.1757], ["Ba", "1a", 0.1576, 0.7306, 0.502], ["Sn", "1a", 0.7132, 0.1859, 0.5116], ["Te", "1a", 0.0961, 0.5794, 0.9205], ["Te", "1a", 0.3243, 0.2535, 0.4969], ["Te", "1a", 0.6582, 0.1785, 0.0923], ["S", "1a", 0.7365, 0.8468, 0.5468]], "relaxed_in": "r²SCAN+rVV10", "starting_structure": "a calculated one from the Open Quantum Materials Database"}, "values": {"static_permittivity": 14.5, "electronic_permittivity": 8.61, "ionic_permittivity": 5.91, "refractive_index": 2.93, "principal_refractive_indices": [2.779, 2.898, 3.116], "birefringence": 0.337, "reflectance_below_the_gap": 0.242, "electronic_polarisability_Å3_per_formula_unit": 42.9, "static_permittivity_tensor": [[16.0, -1.4, -0.4], [-1.4, 14.7, -0.6], [-0.4, -0.6, 12.9]], "electronic_permittivity_tensor": [[8.53, -0.69, 0.39], [-0.69, 8.35, -0.55], [0.39, -0.55, 8.95]], "born_charges_e": [{"site": "Ag1", "mean": 1.18, "tensor": [[1.24, -0.6, -0.01], [-0.51, 1.11, 0.13], [0, 0.09, 1.19]]}, {"site": "Ag2", "mean": 1.06, "tensor": [[0.88, -0.2, -0.02], [-0.01, 1.34, -0.02], [0.09, -0.1, 0.96]]}, {"site": "Ba", "mean": 2.82, "tensor": [[2.83, 0.18, -0.27], [-0.01, 2.95, 0.2], [-0.28, 0.03, 2.68]]}, {"site": "Sn", "mean": 2.93, "tensor": [[2.89, 0.08, 0.01], [0.05, 3.0, -0.17], [0.53, -0.19, 2.89]]}, {"site": "Te1", "mean": -1.84, "tensor": [[-1.45, -0.27, -0.07], [-0.03, -1.71, 0.22], [0.01, 0.24, -2.35]]}, {"site": "Te2", "mean": -1.86, "tensor": [[-1.94, 0.09, 0.44], [0.21, -2.28, 0.1], [-0.23, 0.37, -1.36]]}, {"site": "Te3", "mean": -1.9, "tensor": [[-2.21, 0.15, -0.08], [-0.25, -1.34, -0.22], [0.11, -0.3, -2.16]]}, {"site": "S", "mean": -2.39, "tensor": [[-2.25, 0.58, -0.01], [0.55, -3.08, -0.24], [-0.23, -0.14, -1.85]]}], "infrared_active_frequencies_cm-1": [31, 33, 37, 49, 58, 60, 70, 76, 85, 89, 94, 108, 110, 127, 138, 144, 160, 180, 190, 234, 325], "permittivity_that_each_adds": [0.85, 0.16, 0.2, 0.09, 0.69, 0.3, 0.06, 0.5, 0.03, 0.12, 0.47, 0.24, 0.51, 0.53, 0.15, 0.17, 0.01, 0.19, 0.26, 0.14, 0.24], "other_optical_frequencies_cm-1": [], "highest_polar_longitudinal_frequency_cm-1": 339}, "ground_state": {"method": "r²SCAN+rVV10", "program": "dft", "energy_above_hull_meV_per_atom": 55, "magnetic_order": "none"}, "notes_on_the_results": {"notes": ["The least direct gap is only 0.33 eV in r²SCAN+rVV10, whose gaps are usually too narrow, so the electronic permittivity and the figures that grow with it may be too large. In our tests r²SCAN's ε∞ was 7% above measurement in GaAs, but 29% in Cu₂O, whose band edge has d states.", "Of the 5.91 that the ions add to the mean permittivity, 0.85 comes from the vibration at 31 cm⁻¹ (kinetic energy 65% Ag, 21% Te and 12% Ba), 0.69 from that at 58 cm⁻¹ (50% Ba, 34% Te and 12% Sn) and 0.53 from that at 127 cm⁻¹ (62% S, 21% Te and 10% Ag). The polar vibrations' mean frequency, weighted by what each adds and taken over inverse squares, is 57 cm⁻¹.", "The lowest optical vibration's kinetic energy is 65% Ag, 21% Te and 12% Ba, and the highest one's 82% S and 17% Sn.", "The remaining notes are on the crystal's structure and ground state.", "The crystal's relaxation moved far from the starting structure."]}, "run_times": {"this_property": ["r²SCAN+rVV10 finite-difference Γ-point phonons with their ground state (8 atoms, 180 k-points): 3.5 min on 16 vCPUs (AMD EPYC).", "r²SCAN DFPT permittivity and Born charges with their ground state (8 atoms, 180 k-points, further k-points of its own for the field's response): 5.4 min on 16 vCPUs (Intel Xeon).", "Together these used 2.4 vCPU-hours."]}}